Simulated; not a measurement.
{"formula": "Ag2Zn(CO3)2", "space_group": "R-3", "property": "elastic stiffness", "method": {"name": "r²SCAN, from the stresses under strains of about 1% with the atoms relaxed, at 0 K", "program": "dft", "known_error": "In our tests of r²SCAN on semiconductors and insulators without moments, the bulk modulus was typically 6% from the measured one (167 crystals), and the shear modulus 4%, mostly too high (57)."}, "notes": ["The constants are the independent ones, in Voigt's notation, with x along a and y in the plane of a and b.", "The first three moduli are a polycrystal's, as Hill's means of Reuss's and Voigt's bounds, and they give the sound speeds and the Debye temperature. The hydrostatic bulk modulus is a single crystal's, in the limit of zero pressure. The minimum conductivity is Cahill's estimate of what vibrations alone would carry in the same solid fully disordered, at high temperature, and isn't the crystal's.", "An elastically stable crystal can still have unstable vibrations.", "The remaining notes are on the crystal's structure and ground state.", "r²SCAN puts Cu's and Ag's filled d levels too high, so such a compound's gap is typically 0.8 to 1.5 eV too narrow, and can close."], "caution": "Some of these results are doubtful; see the notes after them.", "structure": {"cell": {"a": 4.954, "c": 17.21}, "sites": [["Ag", "6c", 0, 0, 0.1937], ["Zn", "3a", 0, 0, 0], ["C", "6c", 0, 0, 0.4036], ["O", "18f", 0.0585, 0.2842, 0.5949]], "relaxed_in": "r²SCAN", "starting_structure": "a calculated one, made by putting other elements into a structure from the Materials Project or the Crystallography Open Database and relaxing it with the learned potential PET-OMat"}, "values": {"bulk_modulus_GPa": 99.0, "shear_modulus_GPa": 20.3, "young_modulus_GPa": 56.9, "poisson_ratio": 0.4, "elastically_stable": true, "elastic_constants_GPa": {"C11": 171, "C12": 87.2, "C13": 78.3, "C33": 102, "C44": 10.1, "C14": -7.8, "C15": 3.3}, "density_g_per_cm3": 5.46, "hydrostatic_bulk_modulus_GPa": 94.5, "bulk_modulus_bounds_GPa": [94.5, 104], "shear_modulus_bounds_GPa": [14.7, 25.9], "universal_anisotropy_index": 3.9, "bulk_over_shear_modulus": 4.88, "young_moduli_along_x_y_z_GPa": [93.0, 93.0, 54.6], "linear_compressibilities_along_x_y_z_per_TPa": [1.68, 1.68, 7.23], "longitudinal_sound_speed_km_per_s": 4.8, "transverse_sound_speed_km_per_s": 1.93, "mean_sound_speed_km_per_s": 2.18, "debye_temperature_K": 291, "minimum_lattice_thermal_conductivity_W_per_m_K": 0.97}, "ground_state": {"method": "r²SCAN", "program": "dft", "energy_above_hull_meV_per_atom": 35, "magnetic_order": "none"}, "notes_on_the_results": {"notes": ["The crystal is so anisotropic that its polycrystal's shear modulus, and what follows from that, is only a rough guide."]}, "run_times": {"this_property": ["r²SCAN relaxation in a fixed cell for the elastic constants, 4 runs (11 atoms, 196 k-points): from 12 s (1 step) to 65 s (6 steps) on 4 vCPUs, summing to 2.4 min.", "r²SCAN relaxation in a fixed cell for the elastic constants (11 atoms, 196 k-points, 5 steps): 4 s on one H100 GPU.", "Together these used 9.7 vCPU-minutes and 4 s of an H100."]}}